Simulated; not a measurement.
{"formula": "Ca3CoScO6", "space_group": "R-3c", "property": "lattice thermal conductivity", "of": {"temperature_K": 300}, "method": {"name": "the phonons' Boltzmann equation with three-phonon, four-phonon and isotope scattering, and wave-like tunnelling between branches, on forces from r²SCAN+U", "program": "The DFT code, phono3py 4.13 and FourPhonon 1.3, with our own scripts for the force constants", "known_error": "In our test of r²SCAN near 300 K on 44 crystals that are bonded in three dimensions, it lay typically 13% above single crystals' measured values and 50% above polycrystals', and one in ten was off by a factor of 2."}, "notes": ["The crystal is taken as perfectly ordered, and any mixing of its elements on one kind of site, as in a solid solution, would usually lower the conductivity, and greatly if their masses differ widely.", "The conductivity is a mean over directions, for the perfect lattice as it is at 0 K, whether or not that survives to this temperature.", "The force constants were fitted to the forces in 64 randomly displaced supercells, with Born charges found by perturbation theory with r²SCAN+U.", "The strongest bonds set the cubic forces' share, which says little of a loosely held atom.", "The carriers' medians are weighted by the heat that each mode carries, and that of the free path needn't be the product of the other two. These medians follow whichever modes still carry the heat, so more scattering can raise them.", "The carriers' speed along a direction is only its part that way, and the figures that name no direction are of the mean.", "Branches are counted from the lowest at each wavevector.", "The phonons' mesh has 375 wavevectors, and a listed mode's share of the heat is that of all its equivalent wavevectors together. The modes nearest Γ also stand for the longer waves that the mesh misses, so their shares, and those of the lowest frequencies, depend on the mesh.", "Tunnelling between branches is in the conductivity, and is left out of the shares of the heat and of the medians.", "The grains' walls are taken to scatter every phonon. The values by axis within one grain have the bulk crystal's tunnelling.", "Wavevectors q are in the reciprocal axes of the conventional cell.", "The remaining notes are on the crystal's structure and ground state.", "In a compound of low-spin Fe, Co or Ni without moments, the gap in r²SCAN+U can be too wide as well as too narrow."], "values": {"conductivity_W_per_m_K": 9.0, "conductivity_by_axis_W_per_m_K": {"a": 6.6, "b": 6.6, "c": 14}, "isotopically_pure_conductivity_W_per_m_K": 9.0, "conductivity_in_100_nm_grains_W_per_m_K": 6.9, "conductivity_by_axis_within_one_100_nm_grain_W_per_m_K": {"a": 5.0, "b": 5.0, "c": 11}, "frequency_below_which_heat_is_carried_in_100_nm_grains_cm-1": {"50%": 128, "90%": 348}, "percent_of_heat_by_the_lowest_three_branches_in_100_nm_grains": 56, "lattice_thermal_diffusivity_mm2_per_s": 3.2, "isochoric_heat_capacity_MJ_per_m3_K": 2.8, "heat_carriers": {"median_free_path_nm": 21, "median_speed_km_per_s": 4.2, "median_lifetime_ps": 5.0, "percent_of_heat_capacity_that_carries_half_the_heat": 1.6}, "heat_carriers_along_the_best_direction": {"median_speed_km_per_s": 3.4, "median_lifetime_ps": 4.1, "percent_of_heat_capacity_that_carries_half_the_heat": 1.6}, "heat_carriers_along_the_worst_direction": {"median_speed_km_per_s": 3.1, "median_lifetime_ps": 5.5, "percent_of_heat_capacity_that_carries_half_the_heat": 0.6}, "frequency_below_which_heat_is_carried_cm-1": {"50%": 116, "90%": 326}, "percent_of_heat_by_frequency_cm-1": {"0 to 50": 9, "50 to 100": 31, "100 to 150": 28, "150 to 200": 9, "200 to 250": 5, "250 to 300": 4, "300 to 350": 5, "350 to 400": 4, "over 400": 3}, "percent_of_heat_by_branch": {"1": 17, "2": 22, "3": 26, "4": 6, "5": 3, "6": 1, "7 to 66": 25}, "modes_that_carry_the_most_heat": [{"branch": 3, "at": "q = (1/5, 0, 0)", "equivalent_wavevectors": 6, "frequency_cm-1": 63, "speed_km_per_s": 7.4, "lifetime_ps": 12, "percent_of_heat": 4.0}, {"branch": 3, "at": "q = (0, 0, 1/5)", "equivalent_wavevectors": 2, "frequency_cm-1": 58, "speed_km_per_s": 9.0, "lifetime_ps": 30, "percent_of_heat": 3.7}, {"branch": 2, "at": "q = (1/5, 0, 0)", "equivalent_wavevectors": 6, "frequency_cm-1": 37, "speed_km_per_s": 4.4, "lifetime_ps": 21, "percent_of_heat": 2.5}, {"branch": 3, "at": "q = (0, 1/5, 1/5)", "equivalent_wavevectors": 6, "frequency_cm-1": 79, "speed_km_per_s": 7.5, "lifetime_ps": 8.8, "percent_of_heat": 2.4}, {"branch": 3, "at": "q = (1/5, 0, 1/5)", "equivalent_wavevectors": 6, "frequency_cm-1": 83, "speed_km_per_s": 7.6, "lifetime_ps": 8.2, "percent_of_heat": 2.3}, {"branch": 1, "at": "q = (1/5, 0, 0)", "equivalent_wavevectors": 6, "frequency_cm-1": 36, "speed_km_per_s": 4.3, "lifetime_ps": 19, "percent_of_heat": 2.1}, {"branch": 2, "at": "q = (1/5, 0, 1/5)", "equivalent_wavevectors": 6, "frequency_cm-1": 52, "speed_km_per_s": 4.9, "lifetime_ps": 16, "percent_of_heat": 2.0}, {"branch": 2, "at": "q = (0, 1/5, 1/5)", "equivalent_wavevectors": 6, "frequency_cm-1": 53, "speed_km_per_s": 5.0, "lifetime_ps": 16, "percent_of_heat": 1.9}], "heat_capacity_weighted_anharmonic_linewidth_percent_of_frequency": 1.5, "cubic_forces_at_classical_thermal_displacements_percent_of_harmonic": 13, "four_phonon_percent_of_heat_carrying_phonons_scattering": 7, "tunnelling_percent_of_conductivity": 8}, "structure": {"cell": {"a": 9.146, "c": 10.512}, "sites": [["Ca", "18e", 0.3683, 0, 0.25], ["Co", "6b", 0, 0, 0], ["Sc", "6a", 0, 0, 0.25], ["O", "36f", 0.0233, 0.178, 0.3881]], "relaxed_in": "r²SCAN+U (U = 2.3 eV on Co)", "starting_structure": "a calculated one from the Materials Project"}, "ground_state": {"method": "r²SCAN+U", "program": "dft", "energy_above_hull_meV_per_atom": 0, "magnetic_order": "none"}, "notes_on_the_results": {"notes": ["The conductivity would be 7% higher without four-phonon scattering, and 1% higher in the relaxation-time approximation.", "Our own correction for the longest sound waves, which phono3py's mesh samples poorly, gives 10% of the conductivity.", "Tunnelling isn't calculated again for the mean values without four-phonon scattering, with one isotope of each element and in grains, but is held at 0.69 W/(m K).", "By the fitted force constants, the lowest optical mode at Γ is 164 cm⁻¹, moving the atoms mostly perpendicular to c, with 49% of its kinetic energy on Ca, 32% on Sc and 19% on O; and the lowest mode of the waves that double the cell, at q = (1/2, 0, 1/2), is 102 cm⁻¹, moving the atoms mostly perpendicular to c, with 36% of its kinetic energy on Ca, 31% on O, 17% on Sc and 15% on Co.", "A separate calculation of its harmonic spectrum, by frozen waves, found no imaginary mode at its own wavevectors."]}, "run_times": {"this_property": ["Drawing of randomly displaced supercells: 3 s on 4 vCPUs (AMD EPYC).", "r²SCAN+U single point, 62 runs: from 11 s (66 atoms, 2×2×2 k-mesh) to 41 s (110 atoms, 2×2×2 k-mesh) on 16 vCPUs (AMD EPYC), summing to 22 min.", "r²SCAN+U single point, 6 runs (66 atoms, 4 k-points): 25 to 30 s each on 4 vCPUs (AMD EPYC), summing to 2.8 min.", "r²SCAN+U DFPT permittivity and Born charges with their ground state (22 atoms, 54 k-points): 81 s on 16 vCPUs (AMD EPYC).", "phono3py and FourPhonon, phonon Boltzmann transport with three-phonon scattering and randomly sampled four-phonon processes, after a fit of force constants to given forces (22 atoms, 375 three-phonon q-points): 6.0 min on 16 vCPUs (AMD EPYC).", "Together these used 8.0 vCPU-hours."]}}